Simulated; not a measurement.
{"formula": "Li2Ba2CeSe5", "space_group": "C2/m", "property": "band gap", "method": {"name": "HSE06, without phonons or spin–orbit coupling, but for the values that name the coupling", "program": "dft", "known_error": "In our three tests on gaps that end in an empty f level, HSE06 without spin–orbit coupling lay 0 to 1.1 eV above the measured optical gap."}, "notes": ["HSE06's band edges were sought on its k-mesh, at points where the ground state's bands lie at or near their edges, and where its own levels pointed to a narrower gap. So a place that symmetry doesn't fix is usually taken from those bands, and is only rough.", "The change that spin–orbit coupling makes to the gap is from HSE06 made self-consistent with it.", "Coordinates of k are in the reciprocal axes of the conventional cell.", "The remaining notes are on the crystal's structure and ground state.", "r²SCAN leaves the 4f electron of trivalent Ce at the Fermi level, which can make an insulator a metal. A partly filled 4f shell has several states in r²SCAN, and a calculation can end in one that is up to 0.1 eV per atom above the lowest."], "caution": "The crystal's structure or ground state is in some doubt; see the notes after the results.", "values": {"band_gap_eV": 1.76, "gap_type": "indirect", "valence_top_at": "zone-boundary point k = (0, 0, 0.5)", "conduction_bottom_at": "near k = (0, 0.47, 0)", "least_direct_gap_eV": 1.94, "least_direct_gap_at": "zone-boundary point k = (0, 0, 0.5)", "band_gap_with_spin_orbit_eV": 1.61, "conduction_bottom_with_spin_orbit_at": "zone-boundary point k = (0.5, 0.5, 0)", "least_direct_gap_with_spin_orbit_eV": 1.77}, "structure": {"cell": {"a": 14.129, "b": 4.354, "c": 10.048, "beta": 118.34}, "sites": [["Li", "4i", 0.4273, 0, 0.6765], ["Ba", "4i", 0.1713, 0, 0.7147], ["Ce", "2a", 0, 0, 0], ["Se", "2d", 0, 0.5, 0.5], ["Se", "4i", 0.1584, 0, 0.3039], ["Se", "4i", 0.3912, 0, 0.0641]], "relaxed_in": "r²SCAN+rVV10", "starting_structure": "a guess, made by putting other elements into another crystal's structure, and relaxing or resizing it with learned potentials"}, "ground_state": {"method": "r²SCAN+rVV10", "program": "dft", "energy_above_hull_meV_per_atom": 0, "band_gap_eV": 0.87, "magnetic_order": "none"}, "notes_on_the_results": {"notes": ["The remaining notes are on the crystal's structure and ground state.", "Its Ce comes out tetravalent, with no moment, which is doubtful in a compound without N, O, F or Cl: in our tests Ce was trivalent in all 30 such compounds that had a gap and a measured structure, though most of their formulas ask for that. So the real crystal, if it exists, may have moments on Ce, and then a narrower gap or none, whatever the method's usual error."]}, "run_times": {"this_property": ["HSE06 single point with band energies, 2 runs (10 atoms, bands at 5 k-points): 1.8 min (24 k-points) and 3.2 min (72 k-points) on 16 vCPUs.", "r²SCAN+SOC single point with band energies (10 atoms, 48 k-points, with a search for the band edges over many further k-points): 27 s on 16 vCPUs (Intel Xeon).", "HSE06+SOC single point with band energies (10 atoms, 24 k-points, bands at 2 k-points): 26 min on 16 vCPUs (Intel Xeon).", "r²SCAN single point, 2 runs (10 atoms): 10 s (36 k-points) and 24 s (144 k-points) on 4 vCPUs (Intel Xeon).", "r²SCAN single point with band energies, 2 runs (10 atoms, 108 k-points): 6 s (bands at 51 k-points) and 24 s (bands at 141 k-points) on 16 vCPUs.", "Together these used 8.6 vCPU-hours."]}}